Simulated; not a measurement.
{"formula": "Mg2GeO4", "space_group": "Pnma", "property": "point defect", "of": {"defect": "interstitial H"}, "method": {"name": "DD-RSH-CAM supercell at one k-point, with the atoms held where r²SCAN left them after a search in PBEsol, and corrected for its size", "program": "VASP 6.6.1, with our DFT code for the band gap and the permittivities, and pydefect 0.10.1 for the correction", "known_error": "This sort of defect wasn't checked systematically, but donors' levels deeper than 0.1 eV were 0.4 eV from measured ones on average, and anion vacancies' 0.2 eV."}, "notes": ["Charges from +1 to −1 were calculated, in a supercell of 112 atoms whose images lie 11.5 Å apart. There, at one mean-value k-point, away from Γ, VASP relaxed eleven defect structures with PBEsol, and then, with r²SCAN, the best at each charge that the defect held. A relaxation stops, often at its first step in the second functional, once it is predicted to gain under 4 meV more in the first or 8 meV in the second, and that gain is counted. One that runs out of steps may have up to 50 meV left. The size correction (after Kumagai and Oba) uses a static permittivity of 7.4 to 7.7 by axis.", "VASP then ran DD-RSH-CAM on four of the defect's structures and on the perfect cell, with the atoms held. Those are the states that were stable in r²SCAN or might become so, and the hybrid hasn't tested any other charge. The valence-band top is the perfect cell's highest level, moved by r²SCAN's step from its k-point to the true top, and the gap of 7.6 eV is DD-RSH-CAM's by our DFT code. DD-RSH-CAM's share of exact exchange falls from 100% at short range to 33% at long range, which is the inverse of the crystal's electronic permittivity, and is half way between at 0.3 Å.", "Only its likeliest places were calculated, so a lower one may have been missed. Only the nearest neighbours are listed, so longer bonds may be left out.", "In our tests on nine oxides of Zn, Cd or main-group metals, DD-RSH-CAM's gap was always wider than the measured one, by 0.7 eV on average. So this gap may be too wide, and levels may lie nearer one edge or both than is given.", "The remaining notes are on the crystal's structure and ground state.", "A real form can lie above another if it is made at high pressure or temperature. DFT can also misrank two forms, as r²SCAN puts rutile above anatase, and hcp Co above bcc.", "The gap in r²SCAN is typically 20 to 30% too narrow, by our tests."], "caution": "Some of these results are doubtful; see the notes after them.", "structure": {"cell": {"a": 10.292, "b": 6.023, "c": 4.913}, "sites": [["Mg", "4a", 0, 0, 0], ["Mg", "4c", 0.2243, 0.25, 0.4928], ["Ge", "4c", 0.4053, 0.25, 0.9356], ["O", "4c", 0.06, 0.25, 0.7292], ["O", "4c", 0.4082, 0.25, 0.2883], ["O", "8d", 0.1647, 0.521, 0.2661]], "relaxed_in": "r²SCAN", "starting_structure": "a calculated one from the Materials Project"}, "values": {"host_band_gap_eV": 7.62, "stable_charges": [1, -1], "transition_levels": [{"charges": "+1/-1", "above_valence_band_eV": 5.9, "below_conduction_band_eV": 1.72}]}, "ground_state": {"method": "r²SCAN", "program": "our DFT code", "energy_above_hull_meV_per_atom": 18, "magnetic_order": "none"}, "notes_on_the_results": {"notes": ["As the Fermi level rises through the gap, the defect's charge goes from +1 to −1. (+1/−1) lies 5.90 eV above the valence-band top and 1.72 eV below the conduction-band bottom. It takes more than one electron at once (negative U), and there the charge 0 lies 0.72 eV higher.", "Counting from the valence-band top, the study from r²SCAN's energies, in HSE06's gap of 5.5 eV, has (+1/0) at 4.13 eV; (0/−1) unsettled at 4.47 eV. That puts (+1/0) 1.34 eV below HSE06's conduction-band bottom. That study's energy at a charge of 0 isn't plain r²SCAN's, whose self-interaction tends to spread a carrier. The trapped electron's energy is taken from its orbital, as calculated in the same structure without that carrier. Not all of that study's levels are settled.", "At a charge of +1, it has 1 O at 0.99 Å. At a charge of −1, it has 1 Ge at 1.54 Å.", "With self-interaction taken out, the study in r²SCAN traps an electron 1.34 eV from the conduction-band bottom, at a charge of 0. Methods can differ by half an eV or more on such a carrier, even on one structure.", "The remaining notes are on the crystal's structure and ground state.", "The crystal lies 18 meV per atom above another structure of this formula, a measured one (COD 9010486) in space group Fd-3m."]}, "run_times": {"this_property": ["Our DFT code, r²SCAN DFPT permittivity and Born charges with their ground state (28 atoms, 36 k-points, further k-points of its own for the field's response): 15 s on 16 vCPUs (AMD EPYC).", "Our DFT code, RPA@r²SCAN dielectric matrix at one q-point with its ground state (28 atoms, 2 k-points, 1,271 empty bands, 150 eV screening cutoff): 37 s on 16 vCPUs (AMD EPYC).", "Our DFT code, DD-RSH-CAM single point (28 atoms, 16 k-points): 63 s on 16 vCPUs (AMD EPYC).", "Our DFT code, r²SCAN single point (28 atoms, 36 k-points): 12 s on 4 vCPUs (AMD EPYC).", "Our DFT code, HSE06 single point (28 atoms, 16 k-points): 42 s on 16 vCPUs (AMD EPYC).", "Our DFT code, r²SCAN single point with band energies (28 atoms, 64 k-points, bands at 4 k-points): 22 s on 4 vCPUs (AMD EPYC).", "Our DFT code, r²SCAN DFPT Γ-point phonons, permittivity and Born charges with their ground state (28 atoms, 36 k-points, further k-points of its own for the field's response): 74 s on 16 vCPUs (AMD EPYC).", "pydefect, finite-size charge corrections, 16 runs: 2 to 3 s each on 4 vCPUs, summing to 37 s.", "Its runs, timed or not, include those on the perfect crystal, and the semilocal search for the defect's structures."]}}